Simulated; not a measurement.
{"formula": "Cs5Au2OI", "space_group": "Immm", "property": "Bader charges", "method": {"name": "r²SCAN+rVV10, with Bader's analysis of the density", "program": "our DFT code", "known_error": "In our tests on over 100 crystals, our DFT code's and VASP's mean charges of an element differed by 0.01 e in the median, and by about 0.3 e at most, in perchlorates, where our DFT code's match a calculation with all the electrons."}, "notes": ["A Bader charge is not an oxidation state: in a salt it's usually smaller, and in an alloy it also counts how the atoms share the space.", "Our own script averages the atoms' charges, and gives any maximum of the density on a bond between two like atoms of a non-metal or metalloid to those atoms.", "The values leave out spin–orbit coupling.", "The remaining notes are on the crystal's structure and ground state.", "In our tests on compounds of Rh, Ir, Pd, Pt or Au with oxygen or a halogen, the gap in r²SCAN+rVV10 was typically 30 to 50% narrower than HSE06's, which may itself be too wide."], "structure": {"cell": {"a": 5.67, "b": 8.117, "c": 16.942}, "sites": [["Cs", "2a", 0, 0, 0], ["Cs", "8l", 0, 0.2607, 0.3779], ["Au", "4i", 0, 0, 0.206], ["O", "2b", 0, 0.5, 0.5], ["I", "2d", 0.5, 0, 0.5]], "relaxed_in": "r²SCAN+rVV10", "starting_structure": "a calculated one from the Alexandria database"}, "values": {"mean_charges_e": {"Cs": 0.77, "Au": -0.8, "O": -1.45, "I": -0.81}, "mean_basin_volumes_Å3": {"Cs": 38.5, "Au": 49.9, "O": 18.2, "I": 62.1}}, "ground_state": {"method": "r²SCAN+rVV10", "program": "our DFT code", "energy_above_hull_meV_per_atom": 73, "magnetic_order": "none"}, "notes_on_the_results": {"notes": ["The basins leave out 4% of the cell, where the density is under 0.001 electrons per bohr³."]}, "run_times": {"this_property": ["Our DFT code, r²SCAN+rVV10 single point with Bader charges (9 atoms, 120 k-points): 49 s on 4 vCPUs (Intel Xeon)."]}}